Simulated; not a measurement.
{"series": "N in place of the X (X is the site's own atom), at the dangling bond that H106 leaves in a stack of SiO₂ on Si(001) (model 3), and in stacks of the same bonding, by the channel's share of Ge", "what_changes": "the channel's share of Ge", "about": "These values are gathered from the members' own records, and the series may have further members that aren't given here. A pair of members is compared in the methods that have both. The methods disagree on it if two put it in opposite orders, each by more than any stated margin, and it's otherwise too close to tell if one is within that margin. Signs are counted likewise. A percentage is null where the mean size is within the margin. Agreement between methods doesn't show that they're right.", "quantities": [{"quantity": "the energy that passivation takes up, in eV, with atoms exchanged with their elements and the Fermi level at mid-gap in the material that each member names", "methods_and_checks": [{"for": ["0%: a dangling bond on Si, backed by three Si (a centre of the Pb family), with Si"], "about": "Plane-wave PAW DFT, with waves that fade out about a cutoff of 510 eV and end at 561, the one k-point (¼, ¼, ¼) and 0.01 eV of Gaussian smearing. The meta-GGA r²SCAN and the screened hybrid HSE06 each relaxed all the atoms, at a fixed lattice. The learned potential PET-MAD proposed the forms. Each defect is in its lowest held charge, and a group such as OH is whole unless a note says otherwise. A layer's band edges are calculated apart, in the same functional on a k-mesh, and lined up by the potential at its inner atoms. They are the bulk material's, and lack a thin layer's confinement, though a monolayer's are those of the lone sheet. A crystal's have r²SCAN's shift from spin–orbit coupling, which nothing else has, and a glass's lie in the tails of its bands. Against 10 measured activation energies of H₂'s reaction with dangling bonds and of the H's loss, with zero-point terms, HSE06 was 0.35 eV off on average (16% of their size). That missed our marks, but beat predicting no change between like cases. The others' mean misses were: HISS 0.36 eV (17%), r²SCAN 0.39 eV (18%). At the Si and Ge of a channel, its barriers counted from H₂ in the gas were on average 0.33 eV too low (21%), and its energies to free an H atom 0.48 eV too high (18%). Some of the measured barriers count from H₂ dissolved in the oxide, which could move that first error by 0.1 eV (6%) either way. Those are all in Si, SiGe, SiC or SiO₂, and no other material's, passivant's or step's energy was checked. r²SCAN's anharmonic X–H stretches were on average 2.6% from 12 measured ones, some of them on free surfaces. That failed our check, as it did no better between like cases than predicting no change. Against 10 measured levels of dangling bonds at Si and SiC under SiO₂, HSE06 was 0.58 eV off on average (28% of the gap). That failed our check, as it did no better between like cases than predicting no change. On Si its +1/0 levels were on average 0.31 eV too low (28%), and its 0/−1 levels 0.13 eV too high (12%). On SiC those of a C adatom over a second-layer C, which may not be the measured centre, were 2.01 eV too high (62%). Against 46 measured levels of main-group defects in bulk crystals, placed in the middle of such stacks' channels, HSE06 gave a value for 43, and was 0.13 eV off on average (7% of the gap). That missed our marks, but beat predicting no change between like cases. Against 24 measured levels of transition metals placed likewise, HSE06 was 0.18 eV off on average (13% of the gap). That passed our check. Against 9 measured levels in insulators, which are less surely assigned, HSE06 gave a value for 7, and was 0.54 eV off on average (8% of the insulator's calculated gap), mostly too low. That missed our marks, but beat predicting no change between like cases. Against 36 measured valence offsets at insulators, HSE06 was 0.73 eV off on average (36% of their size), mostly too low. That missed our marks, but beat predicting no change between like cases. HSE06's isotropic hyperfine couplings were a median of 22% from 9 measured ones. That missed our marks, but beat predicting no change between like cases. For SiO₂ on Si(001) (model 3), the HSE06 barrier for holes from Si into amorphous SiO₂, as a mean over its interfaces, is 0.69 eV (15%) under the median of 4 laboratories' measurements. For SiO₂ on Si(001) (model 3), the HSE06 barrier for electrons from the valence edge of Si into amorphous SiO₂, as a mean over its interfaces, is 0.55 eV (13%) under the median of 2 laboratories' measurements. On SiO₂ on Si(001) (model 3): The disorder of so small a cell leaves a built-in field of about 0.5 V/nm in the film, in HSE06, which shifts its levels with depth."}, {"for": ["25%: a dangling bond on Si, backed by two Si and one Ge (a centre of the Pb family), with Si₀.₇₅Ge₀.₂₅"], "about": "Plane-wave PAW DFT, with waves that fade out about a cutoff of 510 eV and end at 561, the one k-point (¼, ¼, ¼) and 0.01 eV of Gaussian smearing. The meta-GGA r²SCAN and the screened hybrid HSE06 each relaxed all the atoms, at a fixed lattice. The learned potential PET-MAD proposed the forms. Each defect is in its lowest held charge, and a group such as OH is whole unless a note says otherwise. A layer's band edges are calculated apart, in the same functional on a k-mesh, and lined up by the potential at its inner atoms. They are the bulk material's, and lack a thin layer's confinement, though a monolayer's are those of the lone sheet. A crystal's have r²SCAN's shift from spin–orbit coupling, which nothing else has, and a glass's lie in the tails of its bands. Against 10 measured activation energies of H₂'s reaction with dangling bonds and of the H's loss, with zero-point terms, HSE06 was 0.35 eV off on average (16% of their size). That missed our marks, but beat predicting no change between like cases. The others' mean misses were: HISS 0.36 eV (17%), r²SCAN 0.39 eV (18%). At the Si and Ge of a channel, its barriers counted from H₂ in the gas were on average 0.33 eV too low (21%), and its energies to free an H atom 0.48 eV too high (18%). Some of the measured barriers count from H₂ dissolved in the oxide, which could move that first error by 0.1 eV (6%) either way. Those are all in Si, SiGe, SiC or SiO₂, and no other material's, passivant's or step's energy was checked. r²SCAN's anharmonic X–H stretches were on average 2.6% from 12 measured ones, some of them on free surfaces. That failed our check, as it did no better between like cases than predicting no change. Against 10 measured levels of dangling bonds at Si and SiC under SiO₂, HSE06 was 0.58 eV off on average (28% of the gap). That failed our check, as it did no better between like cases than predicting no change. On Si its +1/0 levels were on average 0.31 eV too low (28%), and its 0/−1 levels 0.13 eV too high (12%). On SiC those of a C adatom over a second-layer C, which may not be the measured centre, were 2.01 eV too high (62%). Against 46 measured levels of main-group defects in bulk crystals, placed in the middle of such stacks' channels, HSE06 gave a value for 43, and was 0.13 eV off on average (7% of the gap). That missed our marks, but beat predicting no change between like cases. Against 24 measured levels of transition metals placed likewise, HSE06 was 0.18 eV off on average (13% of the gap). That passed our check. Against 9 measured levels in insulators, which are less surely assigned, HSE06 gave a value for 7, and was 0.54 eV off on average (8% of the insulator's calculated gap), mostly too low. That missed our marks, but beat predicting no change between like cases. Against 36 measured valence offsets at insulators, HSE06 was 0.73 eV off on average (36% of their size), mostly too low. That missed our marks, but beat predicting no change between like cases. HSE06's isotropic hyperfine couplings were a median of 22% from 9 measured ones. That missed our marks, but beat predicting no change between like cases. On SiO₂ on strained Si₀.₇₅Ge₀.₂₅(001): The disorder of so small a cell leaves a built-in field of about 0.5 V/nm in the film, in HSE06, which shifts its levels with depth. The alloy's order has two planes of pure Si and two of half Ge in turn, which a trend with depth will follow. The three planes beside interface 2 have no Ge."}, {"for": ["50%: a dangling bond on Si, backed by two Si and one Ge (a centre of the Pb family), with Si₀.₅Ge₀.₅"], "about": "Plane-wave PAW DFT, with waves that fade out about a cutoff of 510 eV and end at 561, the one k-point (¼, ¼, ¼) and 0.01 eV of Gaussian smearing. The meta-GGA r²SCAN and the screened hybrid HSE06 each relaxed all the atoms, at a fixed lattice. The learned potential PET-MAD proposed the forms. Each defect is in its lowest held charge, and a group such as OH is whole unless a note says otherwise. A layer's band edges are calculated apart, in the same functional on a k-mesh, and lined up by the potential at its inner atoms. They are the bulk material's, and lack a thin layer's confinement, though a monolayer's are those of the lone sheet. A crystal's have r²SCAN's shift from spin–orbit coupling, which nothing else has, and a glass's lie in the tails of its bands. Against 10 measured activation energies of H₂'s reaction with dangling bonds and of the H's loss, with zero-point terms, HSE06 was 0.35 eV off on average (16% of their size). That missed our marks, but beat predicting no change between like cases. The others' mean misses were: HISS 0.36 eV (17%), r²SCAN 0.39 eV (18%). At the Si and Ge of a channel, its barriers counted from H₂ in the gas were on average 0.33 eV too low (21%), and its energies to free an H atom 0.48 eV too high (18%). Some of the measured barriers count from H₂ dissolved in the oxide, which could move that first error by 0.1 eV (6%) either way. Those are all in Si, SiGe, SiC or SiO₂, and no other material's, passivant's or step's energy was checked. r²SCAN's anharmonic X–H stretches were on average 2.6% from 12 measured ones, some of them on free surfaces. That failed our check, as it did no better between like cases than predicting no change. Against 10 measured levels of dangling bonds at Si and SiC under SiO₂, HSE06 was 0.58 eV off on average (28% of the gap). That failed our check, as it did no better between like cases than predicting no change. On Si its +1/0 levels were on average 0.31 eV too low (28%), and its 0/−1 levels 0.13 eV too high (12%). On SiC those of a C adatom over a second-layer C, which may not be the measured centre, were 2.01 eV too high (62%). Against 46 measured levels of main-group defects in bulk crystals, placed in the middle of such stacks' channels, HSE06 gave a value for 43, and was 0.13 eV off on average (7% of the gap). That missed our marks, but beat predicting no change between like cases. Against 24 measured levels of transition metals placed likewise, HSE06 was 0.18 eV off on average (13% of the gap). That passed our check. Against 9 measured levels in insulators, which are less surely assigned, HSE06 gave a value for 7, and was 0.54 eV off on average (8% of the insulator's calculated gap), mostly too low. That missed our marks, but beat predicting no change between like cases. Against 36 measured valence offsets at insulators, HSE06 was 0.73 eV off on average (36% of their size), mostly too low. That missed our marks, but beat predicting no change between like cases. HSE06's isotropic hyperfine couplings were a median of 22% from 9 measured ones. That missed our marks, but beat predicting no change between like cases. For SiO₂ on strained Si₀.₅Ge₀.₅(001), the HSE06 barrier for electrons from Si₀.₅Ge₀.₅ into amorphous SiO₂, as a mean over its interfaces, is 0.70 eV (23%) under one laboratory's measurement. On SiO₂ on strained Si₀.₅Ge₀.₅(001): The disorder of so small a cell leaves a built-in field of about 0.5 V/nm in the film, in HSE06, which shifts its levels with depth."}], "members": [{"member": "0%: a dangling bond on Si, backed by three Si (a centre of the Pb family), with Si", "HSE06": -1.82, "HISS": -1.85, "r²SCAN": -1.94}, {"member": "25%: a dangling bond on Si, backed by two Si and one Ge (a centre of the Pb family), with Si₀.₇₅Ge₀.₂₅", "HSE06": -1.54, "HISS": -1.51, "r²SCAN": -1.64}, {"member": "50%: a dangling bond on Si, backed by two Si and one Ge (a centre of the Pb family), with Si₀.₅Ge₀.₅", "note": "At mid-gap HSE06 has the charge −1 when bare, and 0 with the passivant.", "HSE06": -1.54, "HISS": -1.55, "r²SCAN": -1.57}], "agreement": {"margin": 0.05, "all methods": {"on_each_member's_sign": {"agree": 3, "disagree": 0}, "on_each_pair's_order": {"agree": 2, "disagree": 0, "too_close_to_tell": 1}}, "HISS against HSE06": {"on_each_member's_sign": {"agree": 3, "disagree": 0}, "on_each_pair's_order": {"agree": 2, "disagree": 0, "too_close_to_tell": 1}, "mean_difference": -0.00333, "mean_absolute_difference_as_percent_of_the_mean_size": 1.4, "mean_absolute_difference_in_changes_between_members_as_percent_of_their_mean_size": 21.4}, "r²SCAN against HSE06": {"on_each_member's_sign": {"agree": 3, "disagree": 0}, "on_each_pair's_order": {"agree": 2, "disagree": 0, "too_close_to_tell": 1}, "mean_difference": -0.0833, "mean_absolute_difference_as_percent_of_the_mean_size": 5.1, "mean_absolute_difference_in_changes_between_members_as_percent_of_their_mean_size": 32.1}}}]}